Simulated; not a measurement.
{"step": "NH2* + O* → NH* + OH*", "face": "Mo(111)", "about": "Part of a network of reactions for the thermal atomic layer deposition of Mo on itself. The slab was cut from the crystal at rev-vdW-DF2's lattice (a = 3.149 Å), and is 9.7 Å thick, with its lowest 50% of atoms held. In rev-vdW-DF2 its surface energy is 8% above that of the lowest face that was tried, (110). In rev-vdW-DF2's tests of this slab with Cl, CO and an adatom, a finer k-mesh than the energies' moved an energy of adsorption by up to 0.03 eV (1.5%), a wider cell (where the site was the same) by 0.010 eV (0.6%), and more held layers by 0.06 eV (3.7%), where the percentages are of those energies' mean size.", "method": "Plane-wave PAW DFT in our DFT code. rev-vdW-DF2 made the structures and vibrations, from starts that learned potentials proposed, and r²SCAN+rVV10, optB88-vdW and RPBE are single points on those structures. optB88-vdW is close kin to rev-vdW-DF2, so their agreement shows little, and RPBE has no dispersion, so it binds large fragments too weakly. A star marks what is adsorbed. Each fragment is alone in its cell on a clean face, where a film that grows is crowded and rough. Energies are electronic, with no zero-point energy unless they say so. The slab is Mo84, with its lowest 42 atoms held, in a cell of 1.20 nm² by 25 Å, with a dipole correction. Its k-mesh is 2×2 shifted for structures and 3×3 shifted for energies, which are extrapolated from a Gaussian smearing of 0.2 eV. Each energy had a search for lower electronic states. rev-vdW-DF2's also tested for a magnet, and the other methods have spin only where it found one. Wavenumbers are with the slab held still, so by the reduced mass the stretch of a bond to one of its atoms is too low, by up to about half where that atom is much the lighter. Reactants and products are each at their lowest found, and apart, from runs that aren't among those timed here. Atoms count as bonded within 1.22 times the sum of their covalent radii plus 0.1 Å, and hollows of different stacking aren't told apart.", "search": "The learned potential PET-MAD began 18 scans and 40 guesses with the bonds half made, and refined the lowest, which it also tried at 24 other places. Another learned potential climbed from 32 copies of the lowest tops. DFT tried 2 of the lowest paths, and a lower one may exist. Moves between sites and conformers are taken to be faster than the step. One calculator jumped between all these structures, which is the likely cause of any warning on its trajectory's energy.", "known_errors": ["Against 15 barriers of small molecules on Ru, Rh, Ir and NiAl, derived from measurements (three are those of functionals that match molecular beams, one of them RPBE), the mean absolute error was 0.41 eV (46% of the mean size) in rev-vdW-DF2, 0.50 (55%) in r²SCAN+rVV10, 0.35 (39%) in optB88-vdW and 0.16 (18%) in RPBE. On average rev-vdW-DF2 put the 7 from the gas 0.56 eV (77%) too low, the 5 splittings on the surface 0.29 eV (31%) too low and the 3 recombinations 0.28 eV (22%) too high. In rev-vdW-DF2, 29 differences between them of over 0.2 eV (0.87 on average) were 58% off, and 86% had the right sign. So rev-vdW-DF2 missed our pass mark (0.2 eV and 25%, with differences under 50% off and 85% right in sign). RPBE met it. Trends between faces are barely tested. No measured case had a halogen, a precursor or a large ligand, or was on Mo or a silicide.", "A random 162 steps were searched again on PET-MAD alone, about three times as hard and from another seed. In rev-vdW-DF2 its top was over 0.1 eV lower (about 14% of a typical barrier) in 24, and that much higher in 11. Only 10 of the lower ones were converged saddles that lead to the products, and those were at most 0.5 eV lower.", "As a test of the program alone, VASP made r²SCAN+rVV10 single points on the same structures for 1099 steps of smaller fragments without spin. Its barriers differed from our DFT code's by a mean 0.004 eV (0.6% of their mean size), and by at most 0.03."], "outcome": "The top is a saddle that was converged on DFT's forces, with a negative curvature along its mode. DFT relaxations from its two sides gave the structures before and after it. Those could stop at 0.05 eV/Å, so either may be a shelf and no true minimum.", "top_above_the_reactants_eV": {"rev-vdW-DF2": 0.78, "r²SCAN+rVV10": 0.83, "optB88-vdW": 0.8, "RPBE": 0.75, "range": "0.08 eV, 10% of their mean size (0.05 eV without RPBE)"}, "reaction_energy_eV": {"rev-vdW-DF2": 0.34, "r²SCAN+rVV10": 0.36, "optB88-vdW": 0.38, "RPBE": 0.37, "range": "0.04 eV, 11% of their mean size (0.04 eV without RPBE)", "signs": "agree"}, "rates": {"about": "By transition-state theory, at kT/h over the highest in free energy of the top and the two sides, with no tunnelling, diffusion or count of equivalent paths. Where two fragments meet, a constant is per site, and is to be multiplied by both coverages. The adsorbate's atoms vibrate harmonically on a rigid slab, with imaginary modes and those under 50 cm⁻¹ raised to that, which understates the entropy of what is loosely bound.", "°C": [200, 300, 400], "forward": {"rev-vdW-DF2_zero_point_change_to_the_top_eV": -0.15, "rev-vdW-DF2_prefactor_over_the_top_at_300_°C_per_s": "3.4e+12", "log10_rate_constant_per_s": {"rev-vdW-DF2": [5.8, 7.0, 7.8], "r²SCAN+rVV10": [5.3, 6.6, 7.5], "optB88-vdW": [5.5, 6.8, 7.6], "RPBE": [6.1, 7.3, 8.1], "range": [0.8, 0.7, 0.6], "range_without_RPBE": [0.5, 0.4, 0.3]}}, "backward": {"rev-vdW-DF2_zero_point_change_to_the_top_eV": -0.11, "rev-vdW-DF2_prefactor_over_the_top_at_300_°C_per_s": "3.4e+12", "log10_rate_constant_per_s": {"rev-vdW-DF2": [9.0, 9.6, 10.1], "r²SCAN+rVV10": [8.7, 9.4, 9.9], "optB88-vdW": [9.2, 9.8, 10.2], "RPBE": [9.6, 10.1, 10.5], "range": [0.9, 0.7, 0.6], "range_without_RPBE": [0.5, 0.4, 0.3]}}}, "in_rev-vdW-DF2": {"apart": {"NH2*": "N to 2 Mo", "O*": "O to 4 Mo", "NH*": "N to 4 Mo", "OH*": "O to 2 Mo"}, "along_the_path": {"before": {"eV_against_the_top_on_the_structures_mesh": -0.62, "parting_N1–H3_Å": 1.03, "forming_H3–O4_Å": 2.38, "bonded": "N to 3 Mo; O to 2 Mo"}, "top": {"eV_against_the_top_on_the_structures_mesh": 0.0, "parting_N1–H3_Å": 1.37, "forming_H3–O4_Å": 1.22, "bonded": "N to 3 Mo; O to 2 Mo"}, "after": {"eV_against_the_top_on_the_structures_mesh": -0.29, "parting_N1–H3_Å": 2.23, "forming_H3–O4_Å": 0.99, "bonded": "N to 3 Mo; O to 2 Mo"}}, "at_the_top": {"bonds_to_the_slab_Å": {"N1–Mo(s)": [2.2, 2.27, 2.29], "O4–Mo(s)": [2.04, 2.14]}, "own_bonds_Å": {"N1–H2": 1.03, "H3–O4": 1.22}, "bader_charge_e": -1.6, "bader_charges_e": {"N1": -1.31, "H2": 0.32, "H3": 0.52, "O4": -1.14}, "work_function_eV": {"clean": 4.27, "with_it": 4.18}, "d_band_centre_of_the_bonded_atoms_when_clean_eV": -0.14, "largest_move_of_a_slab_atom_Å": 0.25, "wavenumbers_cm-1": "1381i 189 252 264 397 481 583 760 808 1234 1391 3270", "structure_Å": "N1 0.00 0.00 1.06; H2 -0.44 0.10 1.99; H3 1.19 -0.66 1.19; O4 2.14 -1.42 1.12; Mo(s) -1.29 0.27 -0.70; Mo(s) 0.48 1.99 0.06; Mo(s) -0.39 -2.02 0.06; Mo(s) 2.11 -2.63 -0.65; Mo(s) 3.69 -0.64 0.06"}}, "run_times": ["a search for a fragment's poses with the learned potential PET-MAD (87 atoms): 112 s on 16 vCPUs (Intel Xeon).", "a search for a step's saddles with the learned potential PET-MAD (88 atoms): 707 s on 16 vCPUs (AMD EPYC).", "rev-vdW-DF2 search for a saddle and its ends in our DFT code, with the learned potential PET-MAD choosing the steps (88 atoms): 1,456 s on 16 vCPUs (Intel Xeon).", "rev-vdW-DF2 relaxation of a slab in our DFT code (84 atoms): 71 s on 16 vCPUs (Intel Xeon).", "rev-vdW-DF2 single point on a slab in our DFT code, with a search for lower electronic states, 3 runs (84 to 88 atoms): 55 to 929 s each on 16 vCPUs (AMD EPYC, Intel Xeon).", "r²SCAN+rVV10 single point on a slab in our DFT code, with a search for lower electronic states, 2 runs (84 to 88 atoms): 183 to 243 s each on 16 vCPUs (AMD EPYC).", "optB88-vdW single point on a slab in our DFT code, with a search for lower electronic states, 2 runs (84 to 88 atoms): 81 to 181 s each on 16 vCPUs (Intel Xeon).", "RPBE single point on a slab in our DFT code, with a search for lower electronic states, 2 runs (84 to 88 atoms): 82 to 168 s each on 16 vCPUs (AMD EPYC, Intel Xeon).", "searches for saddles and their ends with a learned potential, and not DFT (88 atoms): 24 s on one shared H100.", "rev-vdW-DF2 force constants of an adsorbate by finite differences in our DFT code (88 atoms): 1,643 s on 16 vCPUs (Intel Xeon)."]}